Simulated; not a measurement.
{"formula": "Sr2ZnSbO6", "space_group": "P2_1/c", "property": "orbital make-up of the electronic states", "method": {"name": "r²SCAN, with Löwdin's projections of the states", "program": "our DFT code", "known_error": "In our tests on 61 crystals, our DFT code and VASP agreed within 0.05 eV on a centre and 1 point on a share nine times in ten, but another choice of orbitals often changes a share by 10 to 60% of itself, and typically moves a centre by 0.1 eV, or by 0.3 for an early metal's d and 0.7 for a metal's p."}, "notes": ["Our DFT code projects the states on free atoms' orbitals, made orthogonal by Löwdin's method, and our own script averages over energy, so counts and shares are approximate.", "A shell's centre is the mean energy of the middle 80% of its filled states, over all its element's atoms, and its marks are the means around their 10% and 90% points. Its count includes its share of the bonds, so a formally empty shell has one too.", "What a shell has below the lowest energy that is counted, as in the 2s bands of N, O and F, is left out, so its count can be short.", "In our tests against measurement (in arXiv:1505.05245 and arXiv:2007.11150), r²SCAN put the d states of Zn and Cd 1.6 to 3.2 eV too high.", "Energies are from the Fermi level, and states are counted down to −12 eV, or −17 for Zn 3d and Sb 5s. A shell may have gaps between its marks, so its centre is a mean and needn't be a level. Weight in a distant band can pull a mark far out, and the centre too.", "Densities of states are of both spins, and are converged to about 5%, except beside narrow peaks and in dips. Those at the Fermi level are averaged over about 0.1 eV, so beside a steep edge they take in its tail.", "The rest of the states lies in shells that aren't named, such as most elements' outer s, or in no orbital, as between the atoms. Most metals' empty p shells aren't projected on, so their neighbours' counts and shares take in part of that weight.", "The empty d shell of Sr is projected on for the shares, and not for the counts.", "The d shell of Sr is wide enough to take in part of the neighbours' states, so its weight at the Fermi level can be too high.", "These states are calculated without spin–orbit coupling, which would split Sb 5p.", "The remaining notes are on the crystal's structure and ground state.", "r²SCAN can give a metal moments that are too large, or that the real one lacks, and can choose the wrong order."], "caution": "The crystal's structure or ground state is in some doubt; see the notes after the results.", "values": {"filled_shells": {"Zn 3d": {"electrons_per_atom": 9.9, "centre_eV": -4.5, "lower_mark_eV": -5.5, "upper_mark_eV": -2.1}, "Sb 5s": {"electrons_per_atom": 0.6, "centre_eV": -7.71, "lower_mark_eV": -8.3, "upper_mark_eV": -4.8}, "Sb 5p": {"electrons_per_atom": 1.0, "centre_eV": -4.25, "lower_mark_eV": -5.7, "upper_mark_eV": -1.9}, "O 2p": {"electrons_per_atom": 5.2, "centre_eV": -1.85, "lower_mark_eV": -5.1, "upper_mark_eV": -0.4}}, "states_at_the_fermi_level_per_eV_per_atom": 0.53, "mean_states_per_eV_per_atom_in_ranges_from_the_fermi_level": {"−1.5 to 0 eV": 1.08, "−0.3 to 0 eV": 0.87, "0 to 0.3 eV": 0.32, "0 to 1.5 eV": 0.066}, "shares_at_the_fermi_level_percent": {"O 2p": 90, "Zn 3d": 6, "Sr 4d": 1, "the rest": 2}, "states_at_the_fermi_level_per_eV_per_atom_of_its_element": {"Sr 4d": 0.038, "Zn 3d": 0.32, "Sb 5s": 0.002, "Sb 5p": 0.012, "O 2p": 0.8}}, "structure": {"cell": {"a": 5.688, "b": 5.605, "c": 9.777, "beta": 125.4}, "sites": [["Sr", "4e", 0.246, 0.0098, 0.7485], ["Zn", "2a", 0, 0, 0], ["Sb", "2d", 0.5, 0, 0.5], ["O", "4e", 0.2129, 0.232, 0.4714], ["O", "4e", 0.2393, 0.741, 0.471], ["O", "4e", 0.3099, 0.0033, 0.2554]], "relaxed_in": "r²SCAN", "starting_structure": "a calculated one from the Alexandria database"}, "ground_state": {"method": "r²SCAN", "program": "our DFT code", "energy_above_hull_meV_per_atom": 66, "magnetic_order": "ferromagnetic"}, "notes_on_the_results": {"notes": ["Within 1.5 eV of the Fermi level the density of states, per eV and atom and averaged over about 0.1 eV, is highest (1.32) at −0.60 eV. It stays above half of that from −2.73 to −0.08 eV, which reaches beyond those 1.5 eV. Within 1.5 eV of the Fermi level it is lowest (0.000) at the upper end of that range.", "The remaining notes are on the crystal's structure and ground state.", "The crystal's carriers and moments are those of holes in its anions' p bands. A functional without exact exchange spreads such holes too far, and so can a hybrid on the same symmetric structure. A real crystal would probably trap them, on single anions or in bonds between two, and not be a magnetic metal."]}, "run_times": {"this_property": ["Our DFT code, r²SCAN single point with density of states, 2 runs (20 atoms, 210 k-points, 1,296-point k-mesh for the density of states, spin-polarised): 95 s to 1.9 min each on 16 vCPUs (AMD EPYC).", "Of these, the runs added for the analysis of the shells (methods run: r²SCAN) used 31 vCPU-minutes.", "Of these, the runs added for the analysis of the Fermi level (methods run: r²SCAN) used 25 vCPU-minutes.", "A calculation may also rest on runs that weren't added for it."]}}